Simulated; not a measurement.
{"formula": "C8H6EuNO8", "space_group": "P-1", "property": "Bader charges", "method": {"name": "r²SCAN+rVV10, with Bader's analysis of the density", "program": "our DFT code", "known_error": "In our tests on over 100 crystals, our DFT code's and VASP's mean charges of an element differed by 0.01 e in the median, and by about 0.3 e at most, in perchlorates, where our DFT code's match a calculation with all the electrons."}, "notes": ["Sites are numbered by element in the order of the structure's list, and are given only where an element's atoms differ by 0.05 e or more.", "A Bader charge is not an oxidation state: in a salt it's usually smaller, and in an alloy it also counts how the atoms share the space.", "Our own script averages the atoms' charges, and gives any maximum of the density on a bond between two like atoms of a non-metal or metalloid to those atoms.", "The remaining notes are on the crystal's structure and ground state.", "r²SCAN puts Eu's filled 4f levels too high, which narrows the gap of a compound of divalent Eu or closes it, and its volume can be 5% too small. It also binds trivalent Eu too weakly, by about 0.6 eV for each Eu atom beyond its usual error, in our test against measurement.", "Beside the open 4f shell of trivalent Ce, Eu or Yb, the gap in r²SCAN+rVV10 usually opens at the 4f levels, and was 4 to 8 times too narrow in our tests on five oxides.", "r²SCAN+rVV10 can choose the wrong magnetic order, or give one to a crystal that really has none."], "caution": "The crystal's structure or ground state is in some doubt; see the notes after the results.", "values": {"mean_charges_e": {"N": -0.74, "H": 0.32, "Eu": 2.22, "C": 0.77, "O": -1.19}, "charges_of_unlike_sites_e": {"H1": 0.14, "H2": 0.19, "H3": 0.19, "H4": 0.12, "H5": 0.64, "H6": 0.63, "C1": 0.03, "C2": 1.75, "C3": 0.44, "C4": -0.01, "C5": 0.42, "C6": 0.02, "C7": 1.76, "C8": 1.74, "O1": -1.25, "O2": -1.27, "O3": -1.26, "O4": -0.7, "O5": -1.25, "O6": -1.29, "O7": -1.26, "O8": -1.27}, "mean_basin_volumes_Å3": {"N": 9.5, "H": 4.1, "Eu": 14.8, "C": 8.6, "O": 15.8}}, "structure": {"cell": {"a": 8.365, "b": 8.031, "c": 8.739, "alpha": 107.49, "beta": 113.25, "gamma": 89.42}, "sites": [["N", "2i", 0.0919, 0.3637, 0.2843], ["H", "2i", 0.0729, 0.1777, 0.8806], ["H", "2i", 0.1059, 0.6178, 0.6286], ["H", "2i", 0.2828, 0.3459, 0.1882], ["H", "2i", 0.3315, 0.7947, 0.9279], ["H", "2i", 0.3792, 0.8031, 0.5426], ["H", "2i", 0.3658, 0.6012, 0.4648], ["Eu", "2i", 0.3425, 0.2358, 0.6173], ["C", "2i", 0.0265, 0.2196, -0.0161], ["C", "2i", 0.0504, 0.9192, 0.5068], ["C", "2i", 0.0774, 0.6665, 0.7434], ["C", "2i", 0.147, 0.8231, 0.0474], ["C", "2i", 0.1444, 0.3133, 0.1511], ["C", "2i", 0.1984, 0.7622, 0.909], ["C", "2i", 0.2744, 0.9374, 0.2242], ["C", "2i", 0.459, 0.4376, 0.0307], ["O", "2i", 0.0396, 0.229, 0.5699], ["O", "2i", 0.2128, 0.0438, 0.3184], ["O", "2i", 0.2133, 0.9499, 0.5938], ["O", "2i", 0.2118, 0.4359, 0.4468], ["O", "2i", 0.3578, 0.3064, 0.9135], ["O", "2i", 0.4348, 0.9231, 0.2665], ["O", "2i", 0.4328, 0.711, 0.4848], ["O", "2i", 0.5023, 0.4781, 0.1937]], "relaxed_in": "r²SCAN+rVV10", "starting_structure": "a measured one from the Crystallography Open Database"}, "ground_state": {"method": "r²SCAN+rVV10", "program": "our DFT code", "energy_above_hull_meV_per_atom": 221, "magnetic_order": "ferromagnetic", "kind_of_order_is_decided_in_this_method": false}, "notes_on_the_results": {"notes": ["The basins leave out 4% of the cell, where the density is under 0.001 electrons per bohr³.", "The remaining notes are on the crystal's structure and ground state.", "Its volume ends 5% smaller than in the measured structure from which it began.", "Its Eu has a moment of about 6 μB, which marks it as trivalent, or nearly so. The real trivalent ion has no moment in its ground state, since its orbital moment, which is left out here, cancels its spin. r²SCAN+rVV10 also puts its one empty majority-spin 4f level at or just above the Fermi level, which closes any real gap or makes it far too narrow.", "The magnetic order is undecided, since the lowest states are too close to rank with confidence."]}, "run_times": {"this_property": ["Our DFT code, r²SCAN+rVV10 single point with Bader charges (48 atoms, 80 k-points, spin-polarised): 2.0 min on 16 vCPUs (AMD EPYC)."]}}